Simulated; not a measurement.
{"formula": "Cd4Al6O12S", "space_group": "I-43m", "property": "effective masses", "method": {"name": "r²SCAN without spin–orbit coupling or phonons, as the bare bands' conductivity masses, averaged over each edge's carriers at 300 K", "program": "The DFT code and BoltzTraP2 26.3.1", "known_error": "We have no test on bands as narrow as its holes', whose masses depend strongly on the functional, and whose real carriers often hop as small polarons, while in our tests the electrons' masses of 12 semiconductors were 8% off HSE06's."}, "notes": ["The distance to the next band is the least at one k-point, among the states within 0.1 eV of the edge.", "The remaining notes are on the crystal's structure and ground state.", "The gap in r²SCAN is typically 20 to 30% too narrow, by our tests."], "caution": "Some of these results are doubtful; see the notes after them.", "values": {"electron_mass_mₑ": 0.4, "electron_density_of_states_mass_mₑ": 0.4, "effective_density_of_conduction_states_at_300_K_per_cm3": 6.3e+18, "conduction_bottom_at": "Γ", "distance_to_the_next_conduction_band_eV": 2.87, "hole_mass_mₑ": 17, "hole_density_of_states_mass_mₑ": 29, "effective_density_of_valence_states_at_300_K_per_cm3": 3.9e+21, "valence_top_at": "H", "distance_to_the_next_valence_band_eV": 0.0}, "structure": {"cell": {"a": 8.843}, "sites": [["Cd", "8c", 0.1659, 0.1659, 0.1659], ["Al", "12d", 0.25, 0.5, 0], ["O", "24g", 0.1404, 0.1404, 0.4126], ["S", "2a", 0, 0, 0]], "relaxed_in": "r²SCAN", "starting_structure": "a calculated one from the Materials Project"}, "ground_state": {"method": "r²SCAN", "program": "dft", "energy_above_hull_meV_per_atom": 0, "magnetic_order": "none"}, "notes_on_the_results": {"notes": ["Three bands meet at the valence top.", "HSE06 puts the valence top at P, so the holes' masses may differ from these."]}, "run_times": {"this_property": ["r²SCAN single point with band energies, 3 runs (23 atoms, 3×3×3 k-mesh): from 6 s (bands at 1 k-point) to 11 s (bands at 16 k-points) on 4 vCPUs (AMD EPYC), summing to 24 s.", "r²SCAN single point with band energies, 4 runs (23 atoms, 3×3×3 k-mesh): from 25 s (bands at 96 k-points) to 41 s (bands at 320 k-points) on 16 vCPUs (AMD EPYC), summing to 2.2 min.", "BoltzTraP2, band interpolation and Boltzmann transport (23 atoms, 10 bands, 189 irreducible k-points): 10 s on 4 vCPUs (AMD EPYC).", "Together these used 38 vCPU-minutes."]}}